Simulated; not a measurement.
{"formula": "Zn3Ti2O7", "space_group": "Cmc2_1", "property": "phonon spectrum", "method": {"name": "harmonic phonons by finite displacements in r²SCAN", "program": "The DFT code for the forces and phonopy 4.13 for the interpolation, with our own scripts for the force constants and sums", "known_error": "In our tests of r²SCAN on insulators without moments, the highest optical frequency at Γ, without any longitudinal shift, was typically 1.3% from the measured one (91 crystals) and the entropy at 298 K 1.2% (62), with nine in ten within about 6 and 4%, but one soft polar mode was 30% too low."}, "notes": ["The force constants are from frozen waves at 6 distinct wavevectors, on a superlattice that is at least 10 Å across. One 10.5 Å across wasn't run, since it might have passed our limits on one calculation's memory, time or number of runs.", "The LO–TO splitting is from Born charges and ε∞ found by perturbation theory with r²SCAN.", "The sums over the modes are given whether or not the crystal survives to each temperature, and leave out anharmonicity and thermal expansion.", "An instability between the calculated wavevectors could be missed, as could a weak one to a uniform strain.", "The Debye temperature is that of a Debye spectrum with the same mean frequency, and can lie far from the usual one, which rests on the sound waves.", "The dispersion's lines are in the reciprocal axes of the conventional cell, and run from Γ up to the wave that doubles the primitive cell. A point with * is interpolated, which is least sure for the lowest branches, and can make a real mode imaginary. At ζ = 0 the longitudinal modes have their shift for that direction.", "Wavevectors q are in the reciprocal axes of the conventional cell.", "The remaining notes are on the crystal's structure and ground state.", "The gap in r²SCAN is typically 20 to 30% too narrow, by our tests."], "values": {"has_imaginary_modes": false, "highest_frequency_cm-1": 758, "optical_frequencies_at_gamma_cm-1": [64, 68, 97, 101, 107, 114, 117, 119, 131, 131, 138, 145, 150, 153, 161, 175, 177, 184, 186, 188, 194, 206, 209, 217, 251, 256, 269, 288, 290, 292, 309, 322, 327, 328, 329, 335, 337, 359, 362, 369, 379, 381, 397, 413, 424, 440, 440, 452, 458, 474, 476, 485, 487, 504, 504, 506, 510, 525, 532, 547, 552, 552, 576, 582, 582, 674, 679, 746, 757], "frequencies_at_zone_boundary_cm-1": {"q = (1, 0, 0)": [56, 57, 67, 68, 79, 94, 94, 108, 117, 124, 125, 126, 135, 135, 145, 154, 157, 162, 164, 172, 183, 187, 193, 200, 201, 212, 228, 251, 259, 262, 290, 290, 293, 311, 314, 316, 334, 345, 349, 354, 358, 365, 368, 389, 400, 412, 422, 425, 446, 452, 456, 464, 469, 482, 491, 495, 502, 509, 514, 516, 519, 550, 554, 556, 566, 576, 597, 657, 694, 719, 749, 755], "q = (1, 0, 1/2)": [75, 75, 89, 89, 97, 97, 103, 103, 114, 114, 124, 124, 135, 135, 142, 142, 189, 189, 209, 209, 212, 212, 248, 248, 262, 262, 269, 269, 272, 272, 285, 285, 302, 302, 306, 306, 332, 332, 357, 357, 374, 374, 392, 392, 397, 397, 420, 420, 445, 445, 464, 464, 473, 473, 487, 487, 500, 500, 517, 517, 525, 525, 543, 543, 572, 572, 612, 612, 742, 742, 742, 742], "q = (0, 0, 1/2)": [78, 78, 79, 79, 95, 95, 109, 109, 118, 118, 119, 119, 139, 139, 147, 147, 173, 173, 197, 197, 218, 218, 246, 246, 261, 261, 279, 279, 279, 279, 292, 292, 297, 297, 318, 318, 322, 322, 367, 367, 370, 370, 373, 373, 394, 394, 427, 427, 441, 441, 451, 451, 472, 472, 500, 500, 503, 503, 520, 520, 520, 520, 557, 557, 559, 559, 617, 617, 739, 739, 742, 742], "q = (1/2, 1/2, 0)": [79, 85, 87, 93, 96, 101, 104, 108, 109, 112, 131, 133, 137, 138, 143, 150, 178, 179, 182, 194, 206, 219, 225, 240, 247, 258, 263, 269, 274, 281, 290, 290, 292, 297, 311, 320, 337, 340, 354, 355, 369, 377, 380, 384, 402, 410, 422, 428, 438, 442, 448, 454, 462, 467, 477, 477, 483, 494, 496, 520, 537, 537, 558, 562, 569, 576, 619, 620, 730, 737, 745, 746], "q = (1/2, 1/2, 1/2)": [85, 85, 88, 88, 105, 105, 109, 109, 113, 113, 117, 117, 128, 128, 137, 137, 150, 150, 151, 151, 201, 201, 227, 227, 234, 234, 245, 245, 271, 271, 281, 281, 305, 305, 338, 338, 339, 339, 348, 348, 361, 361, 405, 405, 423, 423, 426, 426, 438, 438, 447, 447, 457, 457, 474, 474, 484, 484, 504, 504, 518, 518, 561, 561, 591, 591, 604, 604, 728, 728, 733, 733]}, "dispersion_cm-1": {"(ζ, 0, 0)": {"ζ = 0": [0, 0, 0, 68, 80, 97, 101, 107, 114, 119, 121, 131, 131, 138, 145, 150, 153, 162, 175, 184, 186, 188, 193, 206, 209, 217, 219, 251, 256, 271, 290, 290, 292, 309, 327, 328, 329, 330, 335, 359, 362, 369, 369, 381, 397, 413, 423, 440, 440, 452, 458, 459, 474, 476, 485, 504, 504, 506, 510, 513, 532, 547, 552, 552, 576, 581, 582, 674, 674, 723, 746, 757], "ζ = 1/2*": [32, 36, 65, 70, 79, 89, 97, 102, 111, 120, 123, 129, 135, 140, 149, 151, 153, 162, 172, 177, 185, 188, 192, 203, 203, 213, 225, 248, 262, 266, 290, 290, 292, 311, 316, 319, 333, 342, 342, 353, 361, 367, 371, 384, 399, 415, 421, 432, 436, 453, 465, 466, 468, 474, 490, 499, 504, 507, 509, 513, 532, 546, 550, 562, 564, 580, 591, 662, 687, 721, 748, 756], "ζ = 1": [56, 57, 67, 68, 79, 94, 94, 108, 117, 124, 125, 126, 135, 135, 145, 154, 157, 162, 164, 172, 183, 187, 193, 200, 201, 212, 228, 251, 259, 262, 290, 290, 293, 311, 314, 316, 334, 345, 349, 354, 358, 365, 368, 389, 400, 412, 422, 425, 446, 452, 456, 464, 469, 482, 491, 495, 502, 509, 514, 516, 519, 550, 554, 556, 566, 576, 597, 657, 694, 719, 749, 755]}, "(0, ζ, 0)": {"ζ = 0": [0, 0, 0, 64, 68, 97, 101, 107, 114, 117, 131, 131, 138, 144, 145, 150, 153, 161, 177, 181, 184, 188, 194, 198, 206, 217, 248, 256, 269, 288, 290, 292, 300, 309, 322, 327, 329, 329, 337, 358, 359, 362, 377, 379, 397, 413, 424, 440, 440, 452, 458, 465, 474, 485, 487, 497, 504, 506, 507, 525, 532, 545, 547, 552, 569, 576, 582, 674, 679, 731, 746, 757], "ζ = 1/2*": [77, 83, 90, 93, 100, 101, 103, 105, 109, 114, 129, 134, 135, 139, 146, 149, 170, 181, 187, 194, 207, 218, 226, 239, 247, 261, 261, 266, 272, 284, 284, 294, 296, 302, 307, 321, 331, 345, 353, 356, 367, 379, 380, 384, 401, 409, 422, 428, 437, 444, 447, 459, 460, 465, 475, 479, 483, 493, 496, 520, 536, 538, 557, 565, 568, 576, 618, 621, 729, 737, 745, 745], "ζ = 1": [56, 57, 67, 68, 79, 94, 94, 108, 117, 124, 125, 126, 135, 135, 145, 154, 157, 162, 164, 172, 183, 187, 193, 200, 201, 212, 228, 251, 259, 262, 290, 290, 293, 311, 314, 316, 334, 345, 349, 354, 358, 365, 368, 389, 400, 412, 422, 425, 446, 452, 456, 464, 469, 482, 491, 495, 502, 509, 514, 516, 519, 550, 554, 556, 566, 576, 597, 657, 694, 719, 749, 755]}, "(0, 0, ζ)": {"ζ = 0": [0, 0, 0, 64, 70, 97, 101, 111, 114, 117, 119, 131, 131, 140, 145, 150, 157, 161, 175, 177, 186, 188, 191, 194, 209, 217, 251, 256, 269, 284, 288, 291, 292, 322, 324, 328, 329, 335, 337, 358, 359, 369, 379, 381, 394, 413, 424, 437, 440, 448, 452, 474, 476, 485, 487, 500, 504, 504, 510, 521, 525, 532, 552, 552, 572, 582, 582, 669, 679, 740, 746, 757], "ζ = 1/4*": [52, 56, 75, 93, 94, 100, 101, 110, 117, 123, 123, 123, 134, 137, 145, 146, 148, 179, 179, 180, 197, 201, 213, 230, 234, 235, 258, 262, 275, 285, 288, 293, 298, 317, 334, 335, 335, 336, 351, 351, 353, 361, 380, 382, 387, 405, 418, 422, 436, 460, 460, 465, 469, 485, 492, 494, 498, 502, 520, 521, 522, 526, 553, 557, 567, 567, 592, 650, 701, 740, 745, 757], "ζ = 1/2": [78, 78, 79, 79, 95, 95, 109, 109, 118, 118, 119, 119, 139, 139, 147, 147, 173, 173, 197, 197, 218, 218, 246, 246, 261, 261, 279, 279, 279, 279, 292, 292, 297, 297, 318, 318, 322, 322, 367, 367, 370, 370, 373, 373, 394, 394, 427, 427, 441, 441, 451, 451, 472, 472, 500, 500, 503, 503, 520, 520, 520, 520, 557, 557, 559, 559, 617, 617, 739, 739, 742, 742]}}, "density_of_states": {"bin_width_cm-1": 40, "percent_of_modes": [0, 2, 12, 9, 5, 6, 7, 6, 8, 6, 7, 8, 8, 4, 4, 2, 0, 1, 5]}, "mean_frequency_cm-1": 339, "mean_frequency_by_element_cm-1": {"Zn": 165, "Ti": 290, "O": 428}, "debye_temperature_of_the_mean_frequency_K": 651, "widest_gap_cm-1": 0, "zero_point_energy_meV_per_atom": 63.1, "vibrational_free_energy_meV_per_atom": {"50 K": 63, "100 K": 61, "200 K": 52, "298 K": 35, "600 K": -54, "1000 K": -228}, "vibrational_entropy_J_per_K_mol_atoms": {"50 K": 1.3, "100 K": 5.0, "200 K": 13.2, "298 K": 20.2, "600 K": 35.4, "1000 K": 47.6}, "isochoric_heat_capacity_J_per_K_mol_atoms": {"50 K": 3.1, "100 K": 8.1, "200 K": 15.6, "298 K": 19.5, "600 K": 23.3, "1000 K": 24.3}, "isochoric_specific_heat_at_298_K_J_per_g_K": 0.58, "mean_on_site_force_constant_N_per_m": {"Zn": 141, "Ti": 299, "O": 196}, "rms_displacement_along_one_axis_at_298_K_Å": {"Zn": 0.089, "Ti": 0.072, "O": 0.08}, "rms_displacement_along_one_axis_at_0_K_Å": {"Zn": 0.044, "Ti": 0.041, "O": 0.055}, "rms_displacement_by_axis_at_298_K_Å": {"Zn": {"a": 0.089, "b": 0.086, "c": 0.091}, "Ti": {"a": 0.074, "b": 0.073, "c": 0.069}, "O": {"a": 0.082, "b": 0.078, "c": 0.081}}}, "structure": {"cell": {"a": 18.09, "b": 5.168, "c": 5.225}, "sites": [["Zn", "4a", 0, 0.2442, 0], ["Zn", "8b", 0.1991, 0.2717, 0.0772], ["Ti", "8b", 0.1037, 0.2527, 0.5421], ["O", "4a", 0, 0.1319, 0.5875], ["O", "8b", 0.0779, 0.4283, 0.2042], ["O", "8b", 0.1299, 0.0777, 0.8441], ["O", "8b", 0.2046, 0.3588, 0.4567]], "relaxed_in": "r²SCAN", "starting_structure": "a calculated one from the Alexandria database"}, "ground_state": {"method": "r²SCAN", "program": "dft", "energy_above_hull_meV_per_atom": 68, "magnetic_order": "none"}, "notes_on_the_results": {"notes": ["The optical frequencies at Γ are without the shift of the longitudinal modes, which takes none above the highest.", "The zone's boundary is listed only where a wave doubles the cell. The softest mode there has 42% of its kinetic energy on Zn, 38% on O and 20% on Ti. O moves furthest.", "The spectrum has no gap wider than 6 cm⁻¹."]}, "run_times": {"this_property": ["r²SCAN single point (24 atoms, 96 k-points): 32 s on 4 vCPUs (AMD EPYC).", "r²SCAN single point, 167 runs: from 8 s (24 atoms, 96 k-points) to 50 s (48 atoms, 48 k-points) on 16 vCPUs, summing to 72 min.", "r²SCAN DFPT permittivity and Born charges with their ground state (24 atoms, 36 k-points, further k-points of its own for the field's response): 17 s on 16 vCPUs (AMD EPYC).", "phonopy, phonon spectrum and thermal properties from given force constants (24 atoms): 8 s on 4 vCPUs (AMD EPYC).", "phonopy, phonon density of states from given force constants (24 atoms): 5 s on 4 vCPUs (AMD EPYC).", "phonopy, phonon dispersion from given force constants (24 atoms): 2 s on 4 vCPUs (AMD EPYC).", "Together these used 19 vCPU-hours."]}}